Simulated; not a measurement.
{"formula": "Rb2Cu2Si8O19", "space_group": "P2_1/m", "property": "Bader charges", "method": {"name": "r²SCAN+U (U = 3 eV on Cu), with Bader's analysis of the density", "program": "our DFT code", "known_error": "In our tests on over 100 crystals, our DFT code's and VASP's mean charges of an element differed by 0.01 e in the median, and by about 0.3 e at most, in perchlorates, where our DFT code's match a calculation with all the electrons."}, "notes": ["Sites are numbered by element in the order of the structure's list, and are given only where an element's atoms differ by 0.05 e or more.", "A Bader charge is not an oxidation state: in a salt it's usually smaller, and in an alloy it also counts how the atoms share the space.", "Our own script averages the atoms' charges, and gives any maximum of the density on a bond between two like atoms of a non-metal or metalloid to those atoms.", "The remaining notes are on the crystal's structure and ground state.", "In our tests on ten oxides and oxychlorides of divalent Cu, the gap in r²SCAN with a U missed measured ones by 0.4 eV on average, and was from 1.0 too narrow to 0.4 too wide.", "r²SCAN+U can choose the wrong magnetic order, or give one to a crystal that really has none."], "values": {"mean_charges_e": {"Rb": 0.91, "Cu": 1.25, "Si": 3.34, "O": -1.63}, "charges_of_unlike_sites_e": {"O1": -1.69, "O2": -1.69, "O3": -1.69, "O4": -1.69, "O5": -1.7, "O6": -1.69, "O7": -1.53, "O8": -1.69, "O9": -1.52, "O10": -1.69, "O11": -1.69, "O12": -1.48}, "mean_basin_volumes_Å3": {"Rb": 27.6, "Cu": 14.5, "Si": 2.8, "O": 18.2}}, "structure": {"cell": {"a": 9.832, "b": 8.41, "c": 11.517, "beta": 95.47}, "sites": [["Rb", "2e", 0.0314, 0.25, 0.5609], ["Rb", "2e", 0.399, 0.25, 0.0263], ["Cu", "4f", 0.3494, 0.0083, 0.5187], ["Si", "4f", 0.0689, 0.0649, 0.889], ["Si", "4f", 0.1552, 0.0688, 0.2846], ["Si", "4f", 0.3104, 0.562, 0.7754], ["Si", "4f", 0.4219, 0.5658, 0.2595], ["O", "2a", 0, 0, 0], ["O", "2e", 0.1096, 0.25, 0.9098], ["O", "2e", 0.1022, 0.25, 0.258], ["O", "2e", 0.6208, 0.25, 0.7619], ["O", "2e", 0.652, 0.25, 0.219], ["O", "4f", 0.0345, 0.5486, 0.227], ["O", "4f", 0.1845, 0.0268, 0.4187], ["O", "4f", 0.2107, 0.5283, 0.8786], ["O", "4f", 0.2504, 0.0046, 0.6528], ["O", "4f", 0.2904, 0.0426, 0.2125], ["O", "4f", 0.4567, 0.0247, 0.8236], ["O", "4f", 0.4696, 0.5244, 0.3936]], "relaxed_in": "r²SCAN+U (U = 3 eV on Cu)", "starting_structure": "a measured one from the Crystallography Open Database"}, "ground_state": {"method": "r²SCAN+U", "program": "our DFT code", "energy_above_hull_meV_per_atom": 0, "magnetic_order": "antiferromagnetic"}, "notes_on_the_results": {"notes": ["The basins leave out 5% of the cell, where the density is under 0.001 electrons per bohr³."]}, "run_times": {"this_property": ["Our DFT code, r²SCAN+U single point with Bader charges (62 atoms, 48 k-points, spin-polarised): 5.0 min on 16 vCPUs (AMD EPYC)."]}}